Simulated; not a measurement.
{"formula": "BaSc2O4", "space_group": "Pnma", "property": "Bader charges", "method": {"name": "r²SCAN, with Bader's analysis of the density", "program": "our DFT code", "known_error": "In our tests on over 100 crystals, our DFT code's and VASP's mean charges of an element differed by 0.01 e in the median, and by about 0.3 e at most, in perchlorates, where our DFT code's match a calculation with all the electrons."}, "notes": ["A Bader charge is not an oxidation state: in a salt it's usually smaller, and in an alloy it also counts how the atoms share the space.", "Our own script averages the atoms' charges, and gives any maximum of the density on a bond between two like atoms of a non-metal or metalloid to those atoms.", "The remaining notes are on the crystal's structure and ground state.", "The gap in r²SCAN is typically 20 to 30% too narrow, by our tests."], "values": {"mean_charges_e": {"Ba": 1.51, "Sc": 2.08, "O": -1.42}, "mean_basin_volumes_Å3": {"Ba": 20.6, "Sc": 8.7, "O": 13.9}}, "structure": {"cell": {"a": 10.053, "b": 3.237, "c": 11.51}, "sites": [["Ba", "4c", 0.2457, 0.25, 0.1534], ["Sc", "4c", 0.0703, 0.25, 0.393], ["Sc", "4c", 0.0767, 0.25, 0.8952], ["O", "4c", 0.0668, 0.25, 0.5724], ["O", "4c", 0.2923, 0.25, 0.8557], ["O", "4c", 0.3916, 0.25, 0.5169], ["O", "4c", 0.4789, 0.25, 0.2835]], "relaxed_in": "r²SCAN", "starting_structure": "a calculated one from the Alexandria database"}, "ground_state": {"method": "r²SCAN", "program": "our DFT code", "energy_above_hull_meV_per_atom": 50, "magnetic_order": "none"}, "notes_on_the_results": {"notes": ["The remaining notes are on the crystal's structure and ground state.", "Another structure of this formula, a measured one (COD 1001251) in space group C2/c, lies 50 meV per atom below the crystal."]}, "run_times": {"this_property": ["Our DFT code, r²SCAN single point with Bader charges (28 atoms, 108 k-points): 16 s on 16 vCPUs (AMD EPYC)."]}}